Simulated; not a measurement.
{"formula": "C5H5CoN5O3", "space_group": "P-1", "property": "altermagnetism and spin splitting", "method": {"name": "r²SCAN+rVV10", "program": "dft", "known_error": "Its classing of a given order agreed with a second analysis for all 137 antiferromagnets in our tests, so it is as sure as the calculated order and structure."}, "notes": ["The remaining notes are on the crystal's structure and ground state.", "r²SCAN makes azides too stable beside N₂. So an azide can seem stable though the real one would release energy by giving off N₂.", "Without a U, the gap in r²SCAN+rVV10 of a compound with moments on an open d shell can be several times too narrow.", "r²SCAN+rVV10 can choose the wrong magnetic order, or give one to a crystal that really has none."], "structure": {"cell": {"a": 6.96, "b": 6.993, "c": 7.957, "alpha": 105.83, "beta": 95.57, "gamma": 101.64}, "sites": [["Co", "2i", 0.0613, 0.0427, 0.2179], ["C", "2i", 0.2697, 0.7711, 0.3375], ["C", "2i", 0.3022, 0.8096, 0.7923], ["C", "2i", 0.3792, 0.1054, 0.7169], ["C", "2i", 0.4247, 0.9108, 0.279], ["C", "2i", 0.4985, 0.797, 0.8017], ["O", "2i", 0.097, 0.8083, 0.3266], ["O", "2i", 0.1374, 0.292, 0.4456], ["O", "2i", 0.3196, 0.6396, 0.3979], ["N", "2i", 0.0551, 0.1992, 0.03], ["N", "2i", 0.1577, 0.3503, 0.0129], ["N", "2i", 0.2425, 0.9667, 0.7564], ["N", "2i", 0.2539, 0.4926, 0.9902], ["N", "2i", 0.3639, 0.0603, 0.23], ["H", "2i", 0.0489, 0.2922, 0.5344], ["H", "2i", 0.1934, 0.4313, 0.44], ["H", "2i", 0.1919, 0.6939, 0.8193], ["H", "2i", 0.333, 0.2285, 0.6787], ["H", "2i", 0.4575, 0.3303, 0.1662]], "relaxed_in": "r²SCAN+rVV10", "starting_structure": "a measured one from the Crystallography Open Database"}, "values": {"is_altermagnet": false, "largest_spin_moment_within_a_sphere_μB": 2.55}, "ground_state": {"method": "r²SCAN+rVV10", "program": "dft", "energy_above_hull_meV_per_atom": 248, "magnetic_order": "antiferromagnetic"}, "notes_on_the_results": {"notes": ["In the calculated order, spins are parallel out to 3.35 Å, and opposed in all of the Co–Co pairs at 4.82 Å. The real crystal's pattern can be another.", "It isn't an altermagnet, since a translation takes one spin's atoms to the other's, which makes the two spins' bands the same at every k-point. None of the orders that were searched is one."]}}